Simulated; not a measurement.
{"material": "amorphous SiO₂/largely crystalline HfO₂ with an oxide layer of 75% Dy and 25% Sc", "family": "dipole layers between amorphous silica and largely crystalline hafnia", "design": {"dopant": "Sc", "codopant": "Dy", "share": 75}, "added_cations_1e14_per_cm2": {"Dy": 5.44, "Sc": 1.81}, "method": "Learned potentials made this structure. NEP89 quenched the two films, and PET-MAD relaxed them, and then, with every mass set to 25 u, melted the middle of the stack at 5000 K, held it at 3200 K for 4.5 ps, cooled it to 1400 K in 9 ps and then to 100 K, and relaxed it. r²SCAN in our DFT code at 500 eV (PAW, Γ point, dipole correction) then relaxed it for up to 12 steps, towards 0.12 eV/Å. Atoms tagged 0 stayed where the potentials put them, and those tagged 2 moved as one body. The undoped stacks' and crystalline oxides' values were calculated beforehand in our DFT code, with the same PAW files. A threshold shift is the vacuum step of a blank, which is the same stack with a layer of HfO₂, less this stack's. The learned potential is poor for open 4f shells, so it melted Y in place of Dy, and only the DFT relaxation tells the two apart. There Dy is trivalent, with its 4f electrons held in the core, so their levels are left out of the gap.", "check_against_measurements": "This method missed its check: for six elements, differences between mean shifts were 0.32 V off, where 0.25 was allowed and predicting no change gives 0.44. That supports a large change's direction, and not its size. The other quantities are unchecked. Measured with Dy alone, in other stacks: about −0.25 V from a 1 nm cap, of which an unknown share reached the interface (Van Elshocht et al., Journal of Vacuum Science and Technology B 27, 209, 2009). Measured with Sc alone, in other stacks: −0.05 V for a whole film of its oxide, with fixed charge taken out (Adachi et al., ECS Transactions 11(4), 157, 2007).", "limits": "There is no silicon channel, gate metal or fixed charge, and the layer was put at the interface by hand. The potentials have no explicit long-range electrostatics. PET-MAD's energies favour large dipoles more than r²SCAN's do, so it probably exaggerates differences between layers. The slab's free faces can set its gap. The melt's height is fixed by an assumed volume for each oxide, which the added thickness mostly repeats.", "note": "This is one small glass. Its step scatters from glass to glass by 0.6 to 1.2 V, depending on the layer, so only the mean of many is a prediction. A state's shares are as our DFT code divides it among the atoms, and another division would give other shares.", "caution": "Some of these results are doubtful; see the notes after them.", "zero_of_the_shifts": "The blank only adds HfO₂ to HfO₂, which should shift nothing, yet its vacuum step lies 0.26 ± 0.05 V from that of the stack with no layer, for an unknown cause. So the zero of these shifts is unsure by about that much, and those from the blank were mostly more negative than the measured ones.", "threshold_shift_of_all_cells_V": {"mean": -0.432, "standard_error": 0.078, "cells": 127, "mean_from_the_stack_with_no_layer": -0.169}, "r2SCAN": {"vacuum_step_hafnia_less_silica_eV": -1.988, "slab_gap_eV": 3.697, "highest_filled_state_shares": {"Si": 0.01, "O": 0.94, "Hf": 0.02, "Dy": 0.02, "Sc": 0.01}, "lowest_empty_state_shares": {"Si": 0.0, "O": 0.42, "Hf": 0.37, "Dy": 0.11, "Sc": 0.09}, "threshold_shift_V": -0.414, "largest_force_left_eV_per_angstrom": 0.115, "dopants": {"Dy": {"effective_coordination_number": 5.31, "oxygen_bond_angstrom": 2.268, "share_of_its_oxygens_on_Si": 0.32, "share_of_its_oxygens_on_Hf": 0.76}, "Sc": {"effective_coordination_number": 4.97, "oxygen_bond_angstrom": 2.094, "share_of_its_oxygens_on_Si": 0.0, "share_of_its_oxygens_on_Hf": 0.9}}, "Si_O_Si_bridges": 42, "oxygens_on_one_Si": 12, "O_O_bonds": 0}, "structure_from_the_learned_potentials": {"cell_angstrom": [10.5, 10.5, 29.0], "elements": "Si O O O O O Si Si Si O O Si O O O O Si O Si O O Si Si O O O Si O O Si O O Si Si O Si O Si O O Si Si Si O O O O O Si O O O O O O O O O Si O O O Si O Si O Si O O O Si O Hf Hf Hf O O O O O O O O O O O O Hf Hf Hf O O Hf Hf Hf O Hf Hf O Hf Hf O O O O O Hf O O O Hf Hf O Hf O O O Hf O Hf O O O O O O O O Hf O O O O O O Hf Hf Hf O Hf O O O O Dy O O Dy O O O Sc Dy O Dy O O Dy O O Dy O Sc O", "tags": "11100010111010010101100000010100011110001100100101010010101101101001010122221122211221111112112221212121112211112111221221111222221221212221112211111111111111111111", "positions_angstrom": [[9.762, 4.601, 11.24], [9.015, 5.192, 9.928], [6.413, 1.326, 10.386], [1.648, 9.165, 5.66], [3.771, 7.743, 5.282], [7.476, 1.032, 5.922], [9.155, 4.592, 14.241], [8.667, 5.42, 8.336], [5.155, 5.422, 11.25], [9.458, 0.715, 12.536], [3.616, 5.466, 10.682], [5.131, 8.196, 6.069], [9.826, 0.676, 16.027], [7.151, 5.95, 8.216], [3.136, 3.356, 7.225], [5.837, 3.974, 10.876], [9.757, 3.975, 6.313], [5.23, 5.623, 12.827], [4.71, 3.02, 7.197], [3.888, 2.149, 10.914], [1.863, 4.087, 9.577], [0.182, 9.459, 6.276], [2.316, 7.725, 5.978], [6.136, 0.165, 7.945], [9.752, 8.157, 5.938], [8.655, 4.036, 7.502], [6.038, 0.501, 6.385], [1.501, 1.63, 12.047], [9.465, 2.635, 5.508], [2.234, 4.707, 11.083], [4.958, 1.707, 6.259], [1.26, 6.576, 5.559], [10.224, 6.617, 6.123], [3.01, 1.08, 11.748], [8.956, 3.081, 14.767], [5.338, 2.542, 10.286], [7.011, 8.567, 12.226], [5.891, 5.716, 7.227], [1.317, 1.88, 8.526], [0.708, 3.971, 7.03], [6.613, 10.431, 9.483], [2.992, 8.599, 11.251], [0.189, 0.71, 8.685], [9.818, 6.382, 7.695], [4.705, 3.101, 14.253], [0.458, 9.828, 7.851], [9.933, 0.17, 5.56], [8.061, 9.812, 9.736], [9.016, 1.282, 6.276], [9.976, 2.983, 11.083], [6.062, 6.858, 6.053], [10.48, 0.442, 10.273], [9.345, 1.273, 7.897], [4.539, 5.926, 8.118], [3.286, 7.852, 9.839], [2.402, 7.455, 7.588], [0.713, 5.38, 11.428], [9.585, 5.311, 5.385], [10.477, 1.52, 11.543], [2.612, 4.232, 12.589], [4.741, 8.423, 7.639], [2.847, 10.194, 10.942], [4.514, 1.541, 14.381], [5.104, 2.772, 8.741], [5.736, 8.248, 11.268], [5.697, 9.625, 5.562], [1.774, 3.389, 8.095], [1.669, 8.137, 12.057], [5.662, 4.224, 6.627], [4.35, 8.335, 12.134], [3.788, 7.325, 8.395], [5.57, 9.358, 10.12], [4.441, 4.455, 23.278], [7.942, 9.707, 23.297], [6.191, 1.79, 22.182], [7.941, 0.675, 21.904], [2.751, 6.954, 20.064], [2.521, 9.497, 19.366], [6.193, 8.413, 23.666], [4.442, 3.202, 21.694], [7.945, 8.456, 21.711], [8.288, 9.298, 14.892], [3.697, 9.152, 16.918], [6.189, 5.602, 23.711], [6.188, 0.356, 23.718], [6.01, 9.568, 19.432], [0.124, 7.909, 15.418], [0.818, 7.127, 13.639], [4.214, 10.184, 19.966], [3.818, 4.907, 14.152], [6.154, 6.983, 20.132], [4.441, 0.674, 21.896], [7.468, 0.438, 19.057], [1.128, 7.954, 19.279], [4.441, 9.709, 23.294], [0.941, 0.676, 21.897], [0.941, 4.456, 23.284], [7.985, 7.482, 19.334], [4.444, 8.454, 21.71], [4.393, 2.715, 19.404], [7.94, 4.454, 23.282], [1.123, 6.458, 17.835], [2.691, 0.359, 23.714], [6.17, 1.824, 20.081], [3.181, 4.312, 19.017], [10.319, 4.428, 17.058], [2.693, 7.045, 22.191], [9.688, 3.163, 23.657], [8.691, 9.402, 18.809], [2.904, 4.442, 15.978], [4.467, 5.993, 19.514], [10.033, 6.32, 16.506], [9.694, 8.415, 23.667], [9.279, 9.372, 16.694], [9.526, 7.584, 12.872], [5.682, 8.567, 15.415], [7.942, 5.93, 21.898], [9.69, 1.793, 22.186], [4.849, 6.541, 17.722], [9.693, 7.046, 22.192], [2.693, 5.603, 23.712], [8.225, 5.614, 15.19], [8.46, 7.443, 17.194], [7.269, 0.264, 17.09], [3.005, 1.526, 20.156], [2.692, 3.163, 23.649], [0.937, 3.203, 21.7], [9.692, 0.358, 23.718], [2.691, 1.792, 22.18], [7.941, 3.203, 21.697], [2.742, 6.756, 14.479], [9.691, 5.603, 23.712], [0.943, 5.928, 21.898], [9.834, 7.246, 20.046], [0.942, 8.453, 21.71], [1.821, 4.263, 17.506], [0.941, 9.71, 23.293], [6.192, 7.045, 22.19], [6.19, 3.161, 23.651], [5.317, 10.267, 16.405], [8.882, 1.926, 19.343], [3.772, 0.824, 13.135], [4.443, 5.928, 21.893], [2.691, 8.415, 23.664], [9.093, 9.177, 11.496], [3.748, 0.978, 15.712], [8.024, 5.538, 18.784], [7.182, 7.522, 14.188], [5.906, 6.743, 10.631], [1.35, 2.326, 17.609], [0.093, 5.368, 14.546], [4.109, 7.381, 15.97], [8.244, 0.934, 14.425], [5.355, 5.877, 15.292], [6.611, 5.162, 16.944], [5.687, 4.334, 19.326], [4.458, 0.956, 18.236], [9.521, 2.473, 17.192], [8.896, 4.742, 12.625], [5.989, 0.835, 14.658], [2.206, 0.262, 17.398], [7.428, 3.246, 17.533], [7.634, 3.678, 19.527], [0.577, 9.215, 17.732]]}, "structure_after_r2SCAN": {"cell_angstrom": [10.5, 10.5, 29.0], "elements": "Si O O O O O Si Si Si O O Si O O O O Si O Si O O Si Si O O O Si O O Si O O Si Si O Si O Si O O Si Si Si O O O O O Si O O O O O O O O O Si O O O Si O Si O Si O O O Si O Hf Hf Hf O O O O O O O O O O O O Hf Hf Hf O O Hf Hf Hf O Hf Hf O Hf Hf O O O O O Hf O O O Hf Hf O Hf O O O Hf O Hf O O O O O O O O Hf O O O O O O Hf Hf Hf O Hf O O O O Dy O O Dy O O O Sc Dy O Dy O O Dy O O Dy O Sc O", "tags": "11100010111010010101100000010100011110001100100101010010101101101001010122221122211221111112112221212121112211112111221221111222221221212221112211111111111111111111", "positions_angstrom": [[9.808, 4.574, 11.206], [9.046, 5.2, 9.924], [6.504, 1.336, 10.345], [1.648, 9.165, 5.66], [3.771, 7.743, 5.282], [7.476, 1.032, 5.922], [9.332, 4.455, 14.192], [8.667, 5.42, 8.336], [5.214, 5.416, 11.134], [9.516, 0.719, 12.482], [3.661, 5.427, 10.611], [5.131, 8.196, 6.069], [10.178, 0.553, 15.742], [7.151, 5.95, 8.216], [3.136, 3.356, 7.225], [5.915, 3.972, 10.806], [9.757, 3.975, 6.313], [5.315, 5.633, 12.702], [4.71, 3.02, 7.197], [3.973, 2.115, 10.912], [1.861, 4.088, 9.562], [0.182, 9.459, 6.276], [2.316, 7.725, 5.978], [6.136, 0.165, 7.945], [9.752, 8.157, 5.938], [8.655, 4.036, 7.502], [6.038, 0.501, 6.385], [1.546, 1.658, 11.97], [9.465, 2.635, 5.508], [2.288, 4.682, 11.044], [4.958, 1.707, 6.259], [1.26, 6.576, 5.559], [10.224, 6.617, 6.123], [3.037, 1.059, 11.693], [9.176, 2.952, 14.721], [5.41, 2.528, 10.264], [7.111, 8.448, 12.148], [5.891, 5.716, 7.227], [1.317, 1.88, 8.526], [0.708, 3.971, 7.03], [6.672, 10.423, 9.469], [3.041, 8.584, 11.251], [0.189, 0.71, 8.685], [9.818, 6.382, 7.695], [4.889, 3.038, 14.065], [0.458, 9.828, 7.851], [9.933, 0.17, 5.56], [8.109, 9.778, 9.747], [9.016, 1.282, 6.276], [10.017, 2.966, 10.989], [6.062, 6.858, 6.053], [10.515, 0.412, 10.258], [9.345, 1.273, 7.897], [4.539, 5.926, 8.118], [3.3, 7.825, 9.844], [2.402, 7.455, 7.588], [0.766, 5.343, 11.446], [9.585, 5.311, 5.385], [10.519, 1.517, 11.49], [2.696, 4.19, 12.531], [4.741, 8.423, 7.639], [2.851, 10.167, 10.908], [4.632, 1.494, 14.226], [5.104, 2.772, 8.741], [5.789, 8.225, 11.228], [5.697, 9.625, 5.562], [1.774, 3.389, 8.095], [1.748, 8.085, 12.076], [5.662, 4.224, 6.627], [4.415, 8.333, 12.108], [3.788, 7.325, 8.395], [5.615, 9.385, 10.132], [4.79, 4.317, 22.947], [8.291, 9.57, 22.965], [6.54, 1.653, 21.85], [8.29, 0.538, 21.573], [3.076, 6.816, 19.768], [2.969, 9.347, 19.183], [6.542, 8.276, 23.334], [4.792, 3.064, 21.362], [8.294, 8.319, 21.38], [8.6, 9.244, 14.557], [3.976, 9.079, 16.693], [6.538, 5.465, 23.38], [6.537, 0.219, 23.386], [6.562, 9.402, 19.136], [0.221, 7.669, 15.384], [0.931, 6.942, 13.575], [4.687, 10.009, 19.672], [3.982, 4.843, 14.019], [6.521, 6.83, 19.808], [4.79, 0.537, 21.565], [7.771, 0.531, 18.586], [1.448, 7.876, 19.03], [4.79, 9.572, 22.962], [1.29, 0.538, 21.566], [1.29, 4.319, 22.952], [8.213, 7.706, 19.002], [4.793, 8.317, 21.378], [4.769, 2.593, 19.116], [8.289, 4.317, 22.95], [1.323, 6.328, 17.685], [3.04, 0.222, 23.383], [6.504, 1.696, 19.806], [3.528, 4.186, 18.849], [10.575, 4.268, 17.01], [3.042, 6.907, 21.859], [10.037, 3.025, 23.325], [9.076, 9.548, 18.474], [3.22, 4.378, 15.91], [4.793, 5.863, 19.254], [10.013, 6.106, 16.607], [10.043, 8.278, 23.336], [9.715, 9.229, 16.331], [9.632, 7.417, 12.808], [5.944, 8.47, 15.173], [8.291, 5.793, 21.567], [10.04, 1.656, 21.854], [5.111, 6.462, 17.489], [10.042, 6.908, 21.86], [3.042, 5.466, 23.38], [8.401, 5.446, 15.17], [8.53, 7.604, 16.938], [7.528, 0.249, 16.636], [3.378, 1.368, 19.801], [3.042, 3.026, 23.318], [1.286, 3.065, 21.368], [10.042, 0.221, 23.387], [3.04, 1.654, 21.848], [8.29, 3.066, 21.365], [2.893, 6.649, 14.38], [10.04, 5.466, 23.38], [1.292, 5.79, 21.566], [10.073, 7.265, 19.699], [1.291, 8.316, 21.378], [2.092, 4.231, 17.398], [1.29, 9.572, 22.961], [6.541, 6.908, 21.858], [6.539, 3.024, 23.319], [5.574, 10.179, 16.107], [9.274, 1.868, 19.132], [3.735, 0.771, 13.102], [4.792, 5.79, 21.561], [3.04, 8.278, 23.332], [9.154, 9.154, 11.537], [3.974, 0.982, 15.626], [8.471, 5.544, 18.211], [7.488, 7.395, 14.064], [5.915, 6.754, 10.51], [1.687, 2.261, 17.434], [0.263, 5.188, 14.493], [4.36, 7.316, 15.748], [8.352, 0.882, 14.369], [5.574, 5.772, 15.108], [6.74, 4.944, 16.73], [6.074, 4.237, 18.966], [4.962, 0.779, 17.995], [9.946, 2.288, 16.969], [8.958, 4.656, 12.609], [6.094, 0.73, 14.355], [2.562, 0.212, 17.317], [7.725, 2.969, 17.388], [8.096, 3.685, 19.218], [0.985, 9.146, 17.517]]}, "notes_on_the_results": {"known_limit": "Where our DFT code holds a lanthanide's 4f shell in the core, it uses pslibrary's PAW files with an added f projector. That projector was set by agreement with VASP, so a repeat in VASP isn't wholly independent. "}, "run_times": ["melt and quench of 2 cells with the learned potential PET-MAD, 64 runs (164 atoms): 2,870 to 5,125 s each on 4 vCPUs (AMD EPYC).", "r²SCAN relaxation in our DFT code, 128 runs (164 atoms): 122 to 1,159 s each on 16 vCPUs (AMD EPYC, Intel Xeon).", "HSE06 single point in our DFT code, 4 runs (164 atoms): 461 to 818 s each on 16 vCPUs (AMD EPYC, Intel Xeon)."]}